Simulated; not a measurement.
{"formula": "Ca2TaMoO6", "space_group": "P2_1/c", "property": "magnetic ordering temperature, exchange couplings and magnons", "method": {"name": "r²SCAN+U (U = 2.7 eV on Mo) fit to collinear orders' energies, with a classical Monte Carlo", "program": "The DFT code and UppASD 6.0.2", "known_error": "On oxides and fluorides with a U it was mostly too low, and came within a quarter of the measured ordering temperature for 7 of 9 in our first test but only 1 of 11 in a second, where it gave 0.1 to 2 times the measured one, and it was far too high for a ferromagnetic iodide."}, "notes": ["The couplings are from the energies of collinear orders, with the relaxed crystal held. 17 runs were made, in cells of up to 40 atoms. The k-meshes have 18 to 36 points.", "The model leaves out anisotropy, which can hold a collinear order against a small gain.", "The Curie–Weiss temperature is much rougher than an ordering temperature, and can have the wrong sign where couplings compete.", "A coupling's neighbours are the number of such pairs that an atom of its first site has, on average.", "With the same couplings, quantum spins S would have mean-field and Curie–Weiss temperatures (S + 1)/S times as large as these classical ones.", "With a U the couplings and magnons may still be too strong. Classical spins order too low, which can hide that in the temperature.", "The values leave out spin–orbit coupling.", "The remaining notes are on the crystal's structure and ground state.", "The gap in r²SCAN+U may be too narrow, but a U on Mo or W can also open a gap in a crystal that is really a metal.", "r²SCAN+U can choose the wrong magnetic order, or give one to a crystal that really has none."], "caution": "Some of these results are doubtful; see the notes after them.", "structure": {"cell": {"a": 5.488, "b": 5.68, "c": 9.567, "beta": 124.73}, "sites": [["Ca", "4e", 0.2342, 0.0529, 0.7476], ["Mo", "2a", 0, 0, 0], ["Ta", "2d", 0.5, 0, 0.5], ["O", "4e", 0.1592, 0.1931, 0.4517], ["O", "4e", 0.2532, 0.7122, 0.4434], ["O", "4e", 0.3595, 0.0376, 0.2585]], "relaxed_in": "r²SCAN+U (U = 2.7 eV on Mo)", "starting_structure": "a guess, made by putting other elements into a known structure and scaling its cell"}, "values": {"neel_temperature_K": null, "mean_field_temperature_K": null, "curie_weiss_temperature_K": -92, "model_keeps_the_order": false, "magnon_bandwidth_meV": null, "mean_spins_with_what_they_induce_μB": {"Mo": 3.0}, "chief_couplings": [{"pair": "Mo–Mo", "distance_Å": 5.49, "neighbours": 2, "spins": "parallel", "J_meV": -0.82}, {"pair": "Mo–Mo", "distance_Å": 5.56, "neighbours": 4, "spins": "opposed", "J_meV": -1.69}, {"pair": "Mo–Mo", "distance_Å": 5.58, "neighbours": 4, "spins": "opposed", "J_meV": -1.83}, {"pair": "Mo–Mo", "distance_Å": 5.68, "neighbours": 2, "spins": "parallel", "J_meV": -2.27}, {"pair": "Mo–Mo", "distance_Å": 7.86, "neighbours": 2, "spins": "parallel", "J_meV": -0.41}, {"pair": "Mo–Mo", "distance_Å": 7.9, "neighbours": 2, "spins": "parallel", "J_meV": -1.3}]}, "ground_state": {"method": "r²SCAN+U", "program": "dft", "energy_above_hull_meV_per_atom": 0, "magnetic_order": "antiferromagnetic"}, "notes_on_the_results": {"notes": ["These values belong to the calculated collinear order, which may well not be the real one, and another order would have others. With no atom moved, an order that alternates from cell to cell lies 0.9 meV per Mo lower than the order that the search found.", "They are fitted to E = −Σ J e·e over pairs of unit vectors, so a positive J favours parallel spins. There are 6 couplings, out to 7.9 Å, which take in those of longer bonds. The fit has no separate term for one bond within that reach, at 7.90 Å, so its coupling is either missing or taken in by others. The fit misses the energies by 0.04 meV per spin, where those energies span 15 meV per spin. One of the orders lies 0.92 meV per spin below the calculated order.", "All of one atom's couplings add up to: Mo +4.47 meV. In such a sum each counts as positive where it favours this order. In the model, parallel spins lie 14 meV per spin above this order, with the structure held.", "Cooled in UppASD, the model ends in a spiral or canted state, 1.8 meV per spin below this order. That gain is 45.1% of the cooled state's energy. In that state the Mo–Mo pairs at 5.68 Å that are parallel in this order have a mean cosine of −0.50, and the Mo–Mo pairs at 7.90 Å that are parallel in this order have a mean cosine of −0.50.", "In a classical Monte Carlo (UppASD) the cooled state orders at 15 K, against 32 K in mean field. Since that state isn't the collinear order that was calculated, neither of its temperatures is given as a value.", "The remaining notes are on the crystal's structure and ground state.", "In rougher runs, whose k-points may differ, another magnetic order lies only 0.2 meV per Mo below the one that is given, and has a gap in r²SCAN+U that is about 0.3 eV wider."]}, "run_times": {"this_property": ["r²SCAN+U single point, 16 runs (spin-polarised): from 11 s (20 atoms, 36 k-points) to 30 s (40 atoms, 24 k-points) on 16 vCPUs (AMD EPYC), summing to 5.1 min.", "r²SCAN+U single point (20 atoms, 36 k-points, spin-polarised): 21 s on 4 vCPUs (AMD EPYC).", "UppASD, classical Heisenberg Monte Carlo temperature scan with the model's ground state (2 spins and 16 couplings per cell, supercells of some thousands of spins): 46 s on 16 vCPUs (AMD EPYC).", "Together these used 95 vCPU-minutes."]}}